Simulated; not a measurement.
{"formula": "Rh4Ir4Pt", "space_group": "I4/mmm", "property": "Mössbauer parameters", "of": {"nucleus": "193Ir"}, "method": {"name": "r²SCAN", "program": "dft", "known_error": "These runs use's own PAW data, which differ from the ground state's."}, "notes": ["Spin–orbit coupling is left out, which can move the gradients at and beside Ir and Pt. In our tests it moved some heavy elements' by next to nothing, and Bi's in Bi₂Se₃ by over half.", "The line was fitted to shifts from −2.26 to +0.26 mm/s, so one outside that range may be further off."], "values": {"sites": {"Ir": {"isomer_shift_mm_per_s": 0.28, "quadrupole_splitting_mm_per_s": -0.36, "Vzz_1e21_V_per_m2": -2.33, "asymmetry": 0.06, "Vzz_axis": "at right angles to c"}}}, "structure": {"cell": {"a": 8.135, "c": 3.833}, "sites": [["Rh", "8i", 0.3332, 0, 0], ["Ir", "8h", 0.3308, 0.3308, 0], ["Pt", "2a", 0, 0, 0]], "relaxed_in": "r²SCAN", "starting_structure": "a calculated one from the Alexandria database"}, "ground_state": {"method": "r²SCAN", "program": "dft", "energy_above_hull_meV_per_atom": 31, "magnetic_order": "none"}, "notes_on_the_results": {"notes": ["The parameters are for atoms at rest. Velocities are for the γ ray of 73 keV. The splitting has the sign of eQVzz, for the ground level's tabulated quadrupole moment Q of +751 mb (Stone, IAEA, INDC(NDS)-0833, 2021).", "By Löwdin's projections in the DFT code, Ir's d orbitals hold 7.84 electrons, and dxy + dx²−y² − (dxz + dyz)/2 − dz² is 0.00, with z along the axis of Vzz. These counts move charge from anions to cations, so they compare only between sites with like neighbours, and to about 0.03 electron. A positive imbalance makes Vzz more positive, but uneven p orbitals, which aren't counted, often outweigh it.", "The isomer shift is against Ir metal, from the density at the nucleus by a straight line that is fitted to the measured shifts of 7 sites. So few sites make the known error itself unsure, and five of them are complex ions, which we calculated in salts of our own choice."]}, "run_times": {"this_property": ["r²SCAN single point with electric field gradients (9 atoms, 3,000 k-points): 2.1 min on 4 vCPUs (Intel Xeon).", "r²SCAN single point with electric field gradients on a coarser k-mesh as a check (9 atoms, 1,536 k-points): 37 s on 4 vCPUs (Intel Xeon).", "r²SCAN single point (9 atoms, 648 k-points): 25 s on 4 vCPUs (AMD EPYC).", "Together these used 13 vCPU-minutes."]}}